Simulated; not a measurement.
{"formula": "Nb4SiSb2", "space_group": "I4/mcm", "property": "orbital make-up of the electronic states", "method": {"name": "r²SCAN, with Löwdin's projections of the states", "program": "our DFT code", "known_error": "In our tests on 61 crystals, our DFT code and VASP agreed within 0.05 eV on a centre and 1 point on a share nine times in ten, but another choice of orbitals often changes a share by 10 to 60% of itself, and typically moves a centre by 0.1 eV, or by 0.3 for an early metal's d and 0.7 for a metal's p."}, "notes": ["Our DFT code projects the states on free atoms' orbitals, made orthogonal by Löwdin's method, and our own script averages over energy, so counts and shares are approximate.", "A shell's centre is the mean energy of the middle 80% of its filled states, over all its element's atoms, and its marks are the means around their 10% and 90% points. Its count includes its share of the bonds, so a formally empty shell has one too.", "Energies are from the Fermi level, and states are counted down to −17 eV. A shell may have gaps between its marks, so its centre is a mean and needn't be a level. Weight in a distant band can pull a mark far out, and the centre too.", "Densities of states are of both spins, and are converged to about 5%, except beside narrow peaks and in dips. Those at the Fermi level are averaged over about 0.1 eV, so beside a steep edge they take in its tail.", "The rest of the states lies in shells that aren't named, such as most elements' outer s, or in no orbital, as between the atoms. Most metals' empty p shells aren't projected on, so their neighbours' counts and shares take in part of that weight.", "These states are calculated without spin–orbit coupling, which would split Sb 5p."], "values": {"filled_shells": {"Nb 4d": {"electrons_per_atom": 4.4, "centre_eV": -2.62, "lower_mark_eV": -6.2, "upper_mark_eV": -0.8}, "Si 3p": {"electrons_per_atom": 2.7, "centre_eV": -4.55, "lower_mark_eV": null, "upper_mark_eV": -2.7}, "Sb 5s": {"electrons_per_atom": 1.5, "centre_eV": -10.26, "lower_mark_eV": -11.0, "upper_mark_eV": -6.6}, "Sb 5p": {"electrons_per_atom": 3.4, "centre_eV": -3.63, "lower_mark_eV": -5.5, "upper_mark_eV": -1.5}}, "states_at_the_fermi_level_per_eV_per_atom": 0.6, "mean_states_per_eV_per_atom_in_ranges_from_the_fermi_level": {"−1.5 to 0 eV": 0.5, "−0.3 to 0 eV": 0.48, "0 to 0.3 eV": 0.67, "0 to 1.5 eV": 0.77}, "shares_at_the_fermi_level_percent": {"Nb 4d": 84, "Sb 5p": 6, "Si 3p": 3, "Sb 5s": 1, "the rest": 6}, "states_at_the_fermi_level_per_eV_per_atom_of_its_element": {"Nb 4d": 0.88, "Si 3p": 0.13, "Sb 5s": 0.026, "Sb 5p": 0.13}}, "structure": {"cell": {"a": 10.449, "c": 4.921}, "sites": [["Nb", "16k", 0.0842, 0.205, 0], ["Si", "4a", 0, 0, 0.25], ["Sb", "8h", 0.1423, 0.6423, 0]], "relaxed_in": "r²SCAN", "starting_structure": "a calculated one, made by putting other elements into a structure from the Materials Project or the Crystallography Open Database and relaxing it with the learned potential PET-OMat"}, "ground_state": {"method": "r²SCAN", "program": "our DFT code", "energy_above_hull_meV_per_atom": 0, "magnetic_order": "none"}, "notes_on_the_results": {"notes": ["Part of Si 3p lies far down, among the s bands, which pull its lower mark down to −8.1 eV, so that isn't given as a value.", "Within 1.5 eV of the Fermi level the density of states, per eV and atom and averaged over about 0.1 eV, is highest (1.19) at the upper end of that range. Within 1.5 eV of the Fermi level it is lowest (0.22) at −0.50 eV."]}, "run_times": {"this_property": ["Our DFT code, r²SCAN single point with density of states (14 atoms, 8×8×8 k-mesh, 15×15×15 k-mesh for the density of states): 44 s on 16 vCPUs (AMD EPYC)."]}}